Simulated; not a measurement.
{"formula": "Ti2FePt9", "space_group": "P4/mmm", "property": "electric field gradients and quadrupole couplings", "method": {"name": "r²SCAN", "program": "dft", "known_error": "These runs use the DFT code's usual PAW data, as the ground state did."}, "notes": ["The gradients are for atoms at rest. Vzz is the tensor's principal value of largest size. A coupling is the size of eQVzz/h, for the isotope's tabulated quadrupole moment Q (Stone, IAEA, INDC(NDS)-0833, 2021). A site's number counts its element's sites in the structure's order.", "Spin–orbit coupling is left out, which can move the gradients at and beside Pt. In our tests it moved some heavy elements' by next to nothing, and Bi's in Bi₂Se₃ by over half.", "The remaining notes are on the crystal's structure and ground state.", "r²SCAN can give a metal moments that are too large, or that the real one lacks, and can choose the wrong order."], "caution": "Some of these results are doubtful; see the notes after them.", "structure": {"cell": {"a": 3.907, "c": 11.732}, "sites": [["Ti", "2g", 0, 0, 0.3291], ["Fe", "1a", 0, 0, 0], ["Pt", "1c", 0.5, 0.5, 0], ["Pt", "2e", 0, 0.5, 0.5], ["Pt", "2h", 0.5, 0.5, 0.3338], ["Pt", "4i", 0, 0.5, 0.1678]], "relaxed_in": "r²SCAN", "starting_structure": "a calculated one from the Alexandria database"}, "values": {"sites": {"Ti": {"Vzz_1e21_V_per_m2": -0.08, "asymmetry": 0.22, "isotope": "49Ti", "quadrupole_coupling_size_MHz": 0.489, "highest_NQR_line_MHz": 0.104}, "Fe": {"Vzz_1e21_V_per_m2": 0.7, "asymmetry": 0.83}, "Pt1": {"Vzz_1e21_V_per_m2": -5.49, "asymmetry": 0.24, "Vzz_axis": "along c"}, "Pt2": {"Vzz_1e21_V_per_m2": -6.81, "asymmetry": 0.01, "Vzz_axis": "at right angles to c"}, "Pt3": {"Vzz_1e21_V_per_m2": -7.58, "asymmetry": 0.01, "Vzz_axis": "along c"}, "Pt4": {"Vzz_1e21_V_per_m2": -6.78, "asymmetry": 0.12, "Vzz_axis": "at right angles to c"}}}, "ground_state": {"method": "r²SCAN", "program": "dft", "energy_above_hull_meV_per_atom": 0, "magnetic_order": "antiferromagnetic"}, "notes_on_the_results": {"notes": ["By Löwdin's projections in the DFT code, Pt2's d orbitals hold 8.96 electrons, and dxy + dx²−y² − (dxz + dyz)/2 − dz² is +0.03, with z along the axis of Vzz; Pt3's d orbitals hold 8.95 electrons, and dxy + dx²−y² − (dxz + dyz)/2 − dz² is +0.01, with z along the axis of Vzz; Pt4's d orbitals hold 8.98 electrons, and dxy + dx²−y² − (dxz + dyz)/2 − dz² is +0.03, with z along the axis of Vzz. These counts move charge from anions to cations, so they compare only between sites with like neighbours, and to about 0.03 electron. A positive imbalance makes Vzz more positive, but uneven p orbitals, which aren't counted, often outweigh it.", "The gradient at Pt1, Pt2, Pt3 and Pt4 is what is left of large parts that cancel.", "At Ti and Fe, a coarser mesh of k-points may change the gradient by up to a quarter, or by 0.04 × 10²¹ V/m² where it is small.", "We haven't compared a gradient at Pt1, Pt2, Pt3 and Pt4 with measurement, so the known error doesn't cover it.", "The gradients are those of the magnetic state, whose order, uneven filling of the orbitals or slight distortion can give a site a gradient or an asymmetry that the structure's symmetry forbids. Where it makes a site's atoms differ, the largest is given. Vzz runs from −6.78 to −6.44 at Pt4. An NQR line leaves out the hyperfine field of that order, which would split it.", "Where the asymmetry is near 1, Vzz's sign and axis say little."]}, "run_times": {"this_property": ["r²SCAN single point with electric field gradients (24 atoms, 528 k-points, spin-polarised): 7.0 min on 16 vCPUs (Intel Xeon).", "r²SCAN single point with electric field gradients on a coarser k-mesh as a check (24 atoms, 320 k-points, spin-polarised): 94 s on 16 vCPUs (Intel Xeon).", "r²SCAN single point (24 atoms, 320 k-points, spin-polarised): 91 s on 16 vCPUs (AMD EPYC).", "Together these used 2.7 vCPU-hours."]}}